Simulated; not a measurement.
{"material": "P4₁2₁2 SiO₂(100) on Fm-3m Rh(111)", "what": "A dielectric film's permittivity, and the inverse capacitance of its ideal interface, calculated in r²SCAN+rVV10", "check_against_measurements": "The interface capacitance from this method failed its check against measurements, so it is only an ideal, abrupt interface's and shouldn't be taken for a real device's. On six measured capacitors it did worse than guessing, being about 60 m²/F too low for two of amorphous Al₂O₃, for which sapphire stood in, and from 7 too low to 9 too high for the others. The permittivities were far better than guessing, but also missed the bars that were set beforehand: the static one through a few crystals with soft modes, and the electronic one narrowly.", "cell": {"method": "Both lattices are from r²SCAN+rVV10 in VASP, and the electrode is strained to fit the film. This is the pair's smallest fit, whose faces needn't be those that would grow. The learned potential PET-MAD, with D3's dispersion, relaxed 64 placings and chose the endings and how the two lie. r²SCAN+rVV10 in our DFT code then relaxed the stack to 0.01 eV/Å, within any symmetry that it nearly had, and with the electrode's last 3 Å held where that potential left it. The DFT runs have no spin. It wasn't searched for unstable modes, and nothing tests whether the two would react.", "film": {"bulk_lattice_lengths_A": [4.954, 4.954, 6.855], "atoms": 120, "thickness_between_outer_atoms_A": 23.2, "plane_at_the_interface_before_relaxing": "2 Si and 2 O"}, "electrode": {"bulk_lattice_lengths_A": [3.795, 3.795, 3.795], "atoms": 55, "thickness_between_outer_atoms_A": 8.7, "plane_at_the_interface_before_relaxing": "11 Rh", "strain_in_the_plane": "+3.5% and −4.3%"}, "shortest_distance_across": "2.12 Å, from the electrode's Rh to the film's O"}, "definitions": "The permittivity is along the film's normal. For a film of thickness t, 1/C per area is t/(ε ε₀) plus this one interface's inverse capacitance, and a capacitor's other interface adds its own. t counts from where the film would begin if all its atoms had the density of its middle, and each Å by which that plane is moved into the film adds 11.29/ε m²/F. A negative value only means that the film acts thinner than t. The added oxide thickness is the same quantity in Å of SiO₂. The electrode's imperfect screening is included. A small part of that, the Fermi level's rise within its bands, was worked out from its levels outside the program. Here t counts from 1.26 Å above the electrode's highest atom. Our DFT code's own output counts t from the input's dielectric_boundary, midway between the two sides, and lacks that small part, so it prints another value.", "with_relaxed_ions": {"method": "r²SCAN+rVV10, on 4×3 k-points with 0.15 eV of Gaussian smearing. A charged sheet over the film draws in 3×10¹² electrons per cm², and the values come from a straight line through the potential's change in the film. The ions relax in its field, at 0 K, with the film free along its normal and in shear but clamped in its plane. Constant forces cancel those that the first relaxation left.", "program": "Our DFT code (PAW, 500 eV)", "known_error": "The permittivity was a median of 4% from measurements at room temperature, on 39 crystals, but four of the five measured above 30 came out 18 to 110% too high. The inverse capacitance failed its check, and in trials on about 40 stacks a thicker film, a tighter relaxation or an electrode's finer k-mesh moved it by up to 0.8 m²/F, but for one that then fell into another structure.", "errors_from_the_lines_bend_and_any_leak_alone": {"permittivity": 0.04, "inverse_capacitance_m2_per_F": 0.3}, "static_permittivity": 4.11, "inverse_interface_capacitance_m2_per_F": -1.6, "added_oxide_thickness_A": -0.6}, "with_frozen_ions": {"method": "r²SCAN+rVV10, on 4×3 k-points with 0.15 eV of Gaussian smearing. A charged sheet over the film draws in 3×10¹² electrons per cm², and the values come from a straight line through the potential's change in the film. The ions are frozen.", "program": "Our DFT code (PAW, 500 eV)", "known_error": "The permittivity was 5% too high on average, against 36 measured crystals. This inverse capacitance wasn't compared with measurements. A k-mesh twice as fine moved it by up to 0.3 m²/F on ten electrodes. VASP repeated it within 0.5 on five of the six stacks that had a value in both codes.", "errors_from_the_lines_bend_and_any_leak_alone": {"permittivity": 0.004, "inverse_capacitance_m2_per_F": 0.1}, "electronic_permittivity": 2.27, "inverse_interface_capacitance_m2_per_F": -1.5, "added_oxide_thickness_A": -0.5}, "bulk_crystal": {"method": "The dielectric response of the film's bulk crystal in r²SCAN+rVV10, along the film's normal, at 0 K and in a fixed cell", "program": "our DFT code", "known_error": "Against measurements, the electronic value was 5% too high on average (41 crystals). The static one was a median of 5% off (43), but up to 60% too high where a mode is soft, and over three times too high in rutile.", "pressure_at_this_lattice_GPa": -0.6, "static_permittivity": 4.1, "electronic_permittivity": 2.25}, "structure": {"about": "As relaxed above. The first 120 atoms are the film's.", "cell_in_the_plane_A": [[0.0, 6.855], [-9.907, 0.0]], "symbols": "O Si O O Si O O Si O O Si O O Si O O Si O O Si O O Si O O Si O O Si O O Si O O Si O O Si O O Si O O Si O O Si O O Si O O Si O O Si O O Si O O Si O O Si O O Si O O Si O O Si O O Si O O Si O O Si O O Si O O Si O O Si O O Si O O Si O O Si O O Si O O Si O O Si O O Si O O Si O O Si O Rh Rh Rh Rh Rh Rh Rh Rh Rh Rh Rh Rh Rh Rh Rh Rh Rh Rh Rh Rh Rh Rh Rh Rh Rh Rh Rh Rh Rh Rh Rh Rh Rh Rh Rh Rh Rh Rh Rh Rh Rh Rh Rh Rh Rh Rh Rh Rh Rh Rh Rh Rh Rh Rh Rh", "positions_A": "-3.92 3.59 39.63; -0.93 6.62 38.99; -4.37 6.31 39.16; -1.97 5.50 39.22; -3.50 4.87 38.92; -1.36 1.22 38.57; -3.54 4.79 37.26; -1.51 1.77 37.03; -3.04 2.17 36.73; -0.56 3.02 36.74; -3.97 3.46 36.45; -1.10 0.44 36.18; -3.84 3.84 34.87; -0.96 0.00 34.62; -4.39 6.42 34.37; -1.92 5.60 34.30; -3.45 5.16 34.02; -1.34 1.30 33.74; -3.61 4.76 32.46; -1.51 1.75 32.19; -3.03 2.21 31.94; -0.54 3.00 31.86; -3.98 3.46 31.59; -1.16 0.46 31.29; -3.81 3.87 30.03; -0.96 0.01 29.75; -4.39 6.42 29.46; -1.91 5.61 29.40; -3.44 5.16 29.13; -1.28 1.29 28.82; -3.60 4.72 27.59; -1.49 1.72 27.28; -3.04 2.15 27.07; -0.57 3.00 26.92; -3.97 3.41 26.70; -1.14 0.44 26.36; -3.76 3.81 25.15; -0.98 0.00 24.82; -4.36 6.38 24.73; -1.89 5.56 24.49; -3.43 5.13 24.28; -1.41 1.28 23.92; -3.70 4.78 22.73; -1.56 1.76 22.39; -3.07 2.27 22.12; -0.56 2.99 22.10; -4.03 3.52 21.77; -1.24 0.50 21.44; -3.82 4.01 20.25; -0.88 6.84 19.96; -4.43 6.52 19.57; -1.92 5.70 19.52; -3.45 5.25 19.28; -0.89 1.23 18.93; -3.61 4.78 17.74; -1.45 1.70 17.50; -2.98 2.21 17.70; -0.57 3.00 17.00; -3.92 3.36 16.99; -1.34 0.51 16.40; -8.86 3.59 39.64; -5.88 6.63 38.97; -9.33 6.31 39.19; -6.92 5.51 39.21; -8.45 4.87 38.93; -6.31 1.23 38.57; -8.51 4.80 37.27; -6.47 1.78 37.03; -7.99 2.19 36.74; -5.50 3.03 36.73; -8.93 3.47 36.46; -6.07 0.45 36.19; -8.80 3.85 34.88; -5.92 0.00 34.63; -9.35 6.42 34.34; -6.87 5.60 34.32; -8.40 5.15 34.02; -6.28 1.29 33.74; -8.54 4.73 32.46; -6.45 1.73 32.19; -7.98 2.17 31.93; -5.51 3.00 31.86; -8.92 3.43 31.59; -6.07 0.45 31.28; -8.74 3.85 30.04; -5.91 0.01 29.73; -9.33 6.41 29.55; -6.86 5.61 29.40; -8.39 5.16 29.16; -6.29 1.31 28.84; -8.61 4.76 27.61; -6.47 1.75 27.30; -8.00 2.22 27.06; -5.51 3.00 26.96; -8.95 3.47 26.70; -6.15 0.46 26.39; -8.75 3.92 25.17; -5.88 0.02 24.86; -9.35 6.45 24.53; -6.86 5.65 24.47; -8.39 5.19 24.23; -6.10 1.30 23.91; -8.55 4.70 22.70; -6.43 1.73 22.39; -7.99 2.11 22.31; -5.56 3.02 21.97; -8.91 3.36 21.87; -6.10 0.47 21.43; -8.66 3.68 20.31; -5.98 6.83 19.90; -9.30 6.24 20.01; -6.82 5.47 19.68; -8.36 5.03 19.49; -6.56 1.15 18.95; -8.67 4.74 17.94; -6.49 1.77 17.47; -7.98 2.33 17.05; -5.46 3.01 17.45; -8.96 3.66 16.78; -6.06 0.62 16.39; -7.35 4.91 6.00; -7.05 6.41 8.15; -8.55 6.04 10.34; -7.34 5.06 12.54; -7.05 6.52 14.74; -9.15 3.04 6.00; -8.85 4.54 8.15; -0.43 4.18 10.32; -9.15 3.19 12.52; -8.84 4.68 14.72; -8.25 0.55 6.00; -7.95 2.05 8.15; -9.45 1.68 10.34; -8.29 0.67 12.58; -7.97 2.17 14.66; -1.94 3.67 6.00; -1.65 5.17 8.15; -3.16 4.80 10.32; -1.95 3.81 12.50; -1.69 5.28 14.63; -1.04 1.17 6.00; -0.75 2.68 8.15; -2.24 2.31 10.32; -1.06 1.32 12.50; -0.79 2.85 14.66; -0.14 5.54 6.00; -9.75 0.18 8.15; -1.36 6.67 10.31; -0.16 5.67 12.51; -9.81 0.32 14.73; -4.65 4.29 6.00; -4.35 5.79 8.15; -5.86 5.43 10.31; -4.66 4.42 12.49; -4.34 5.88 14.64; -3.74 1.80 6.00; -3.45 3.30 8.15; -4.96 2.94 10.32; -3.75 1.92 12.55; -3.50 3.44 14.73; -2.84 6.16 6.00; -2.55 0.81 8.15; -4.05 0.44 10.33; -2.86 6.29 12.49; -2.55 0.93 14.68; -6.45 2.42 6.00; -6.15 3.92 8.15; -7.65 3.55 10.32; -6.45 2.54 12.50; -6.15 4.05 14.65; -5.55 6.78 6.00; -5.25 1.43 8.15; -6.75 1.06 10.32; -5.55 0.05 12.49; -5.21 1.50 14.67"}, "run_times": ["structure search with the learned potential PET-MAD and D3 (175 atoms): 974 s on 16 vCPUs (AMD EPYC).", "r²SCAN+rVV10 relaxation of the stack in our DFT code (175 atoms): 619 s on 32 vCPUs (AMD EPYC).", "r²SCAN+rVV10 gating of the stack with frozen ions in our DFT code (175 atoms): 554 s on 32 vCPUs (AMD EPYC).", "r²SCAN+rVV10 gating of the stack with relaxed ions in our DFT code (175 atoms): 1,643 s on 60 vCPUs (AMD EPYC).", "r²SCAN+rVV10 dielectric response of the bulk crystal in our DFT code (12 atoms): 39 s on 16 vCPUs (AMD EPYC)."]}